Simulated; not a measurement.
{"formula": "BaTi2F10", "space_group": "C2/c", "property": "refractive index and optical absorption", "method": {"name": "r²SCAN by independent particles, moved to HSE06's gap, without excitons, local fields, phonons or spin–orbit coupling", "program": "dft", "known_error": "In our tests on 54 crystals with direct gaps over 1.2 eV, it missed the refractive index measured below the gap by 3% on average, while Abbe numbers were about a quarter too high, and absorption near the edge was often only half the measured."}, "notes": ["The onsets share the error of HSE06's gap. We have no test on such crystals, and in our tests on other compounds of early transition metals HSE06 was usually wider than the measured gap, mostly an edge of absorption, by 0.4 to 1.0 eV.", "The remaining notes are on the crystal's structure and ground state.", "The gap of a halide in r²SCAN is typically 25 to 35% too narrow, by our tests."], "values": {"refractive_index_at_long_wavelengths": 1.62, "electronic_permittivity": 2.61, "refractive_index_at_589_nm": 1.64, "refractive_index_at_589_nm_by_polarisation": {"at 13° from a": 1.61, "at 30° from c": 1.65, "along b": 1.65}, "birefringence_at_long_wavelengths": 0.036, "birefringence_at_589_nm": 0.038, "abbe_number": 47, "onset_of_direct_absorption_at_1_per_μm_eV": 6.3, "onset_above_band_gap_eV": 0.09, "onset_of_direct_absorption_at_10_per_μm_eV": 6.62, "direct_absorption_at_589_nm_per_μm": 0, "efficiency_of_an_ideal_solar_cell_0.5_μm_thick_by_direct_absorption_percent": 0.0}, "structure": {"cell": {"a": 6.016, "b": 14.763, "c": 8.387, "beta": 107.08}, "sites": [["Ba", "4e", 0, 0.0763, 0.25], ["Ti", "8f", 0.1936, 0.343, 0.1061], ["F", "4e", 0, 0.294, 0.25], ["F", "4e", 0, 0.8026, 0.25], ["F", "8f", 0.0814, 0.3607, 0.552], ["F", "8f", 0.1621, 0.208, 0.0757], ["F", "8f", 0.1835, 0.059, 0.9854], ["F", "8f", 0.2258, 0.4294, 0.2674]], "relaxed_in": "r²SCAN", "starting_structure": "a guess, made by putting other elements into another crystal's structure, and relaxing or resizing it with learned potentials"}, "ground_state": {"method": "r²SCAN", "program": "dft", "energy_above_hull_meV_per_atom": 32, "magnetic_order": "none"}, "notes_on_the_results": {"notes": ["Every transition is moved up by 1.62 eV, which makes the least direct gap 6.20 eV, as in HSE06. That is also its band gap.", "The transition across r²SCAN's least direct gap, at Γ, is forbidden or nearly so: its Kane energy 2|p|²/m is under 0.01 eV. The first transition at that point whose mean Kane energy is 1 eV or more lies 1.38 eV higher.", "Some polarisation reaches 1 per μm at 6.26 eV, and at 6.42 eV all of them do, a spread of 0.15 eV. The first polarisation lies at 20° from a and the last along b, 90° apart.", "Up to 13 eV, the mean ε₂, smoothed by 0.1 eV, has peaks of 3.8 at 7.6 eV, 2.7 at 9.6 eV and 2.9 at 10.6 eV."]}, "run_times": {"this_property": ["HSE06 single point with band energies (26 atoms, 20 k-points, bands at 5 k-points): 34 s on 16 vCPUs (AMD EPYC).", "r²SCAN single point with independent-particle optics, 2 runs (26 atoms, 48 k-points): 57 s (1 k-point for the optics, 79 empty bands) and 47 min (107 empty bands, k·p interpolation between the k-points) on 4 vCPUs.", "Together these used 3.4 vCPU-hours."]}}